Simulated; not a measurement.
{"formula": "Ba2S3", "space_group": "Cm", "property": "effective masses", "method": {"name": "r²SCAN+rVV10 without spin–orbit coupling or phonons, as the bare bands' conductivity masses, averaged over each edge's carriers at 300 K", "program": "The DFT code and BoltzTraP2 26.3.1", "known_error": "In our tests against HSE06 with spin–orbit coupling, r²SCAN's mean masses were 8% off for the electrons of 12 semiconductors and 13% off for the holes of nine, which were mostly too light."}, "notes": ["A carrier's mass is the harmonic mean over directions.", "The distance to the next band is the least at one k-point, among the states within 0.1 eV of the edge.", "Values are capped at 50 mₑ. A heavier mass is only rough, and the interpolation's noise can make it far too light.", "Coordinates of k are in the reciprocal axes of the conventional cell.", "The remaining notes are on the crystal's structure and ground state.", "The gap in r²SCAN+rVV10 is typically 20 to 30% too narrow, by our tests."], "caution": "The crystal's structure or ground state is in some doubt; see the notes after the results.", "values": {"electron_mass_mₑ": 0.68, "electron_masses_by_direction_mₑ": {"at 3° from [101]": 0.27, "at 15° from [10−1]": 1.4, "along b": "over 50"}, "electron_density_of_states_mass_mₑ": 3.7, "effective_density_of_conduction_states_at_300_K_per_cm3": 1.8e+20, "conduction_bottom_at": "near k = (0.42, 0, 0.07)", "distance_to_the_next_conduction_band_eV": 0.55, "hole_mass_mₑ": 1.4, "hole_masses_by_direction_mₑ": {"at 2° from the normal to the bc plane": 1.0, "at 2° from c": 1.6, "along b": 1.7}, "hole_density_of_states_mass_mₑ": 1.8, "effective_density_of_valence_states_at_300_K_per_cm3": 6.2e+19, "valence_top_at": "zone-boundary point k = (1, 0, −0.5)", "distance_to_the_next_valence_band_eV": 0.26}, "structure": {"cell": {"a": 8.028, "b": 6.013, "c": 6.46, "beta": 98.42}, "sites": [["Ba", "2a", 0, 0, 0], ["Ba", "2a", 0.3862, 0, 0.475], ["S", "2a", 0.0028, 0, 0.5165], ["S", "2a", 0.3953, 0, 0.9637], ["S", "2a", 0.6362, 0, 0.1497]], "relaxed_in": "r²SCAN+rVV10", "starting_structure": "a calculated one from the Alexandria database"}, "ground_state": {"method": "r²SCAN+rVV10", "program": "dft", "energy_above_hull_meV_per_atom": 86, "magnetic_order": "none"}, "notes_on_the_results": {"notes": ["Electrons, whose edge lies at a point near k = (0.42, 0, 0.07): 0.27 mₑ at 3° from [101], 1.43 at 15° from [10−1] and 55 along b, with a harmonic mean of 0.68. Their density-of-states mass, with all bands and valleys, is 3.68 mₑ. At the edge's own wavevector, the next band lies 0.68 eV higher. Among the states within 0.1 eV of the edge, that vertical distance falls to about 0.55 eV.", "The remaining notes are on the crystal's structure and ground state.", "Another structure of this formula, one from the Materials Project in space group I4_1md, lies 46 meV per atom below the crystal."]}, "run_times": {"this_property": ["r²SCAN+rVV10 single point with band energies, 2 runs (5 atoms, 60 k-points): 6 s (bands at 1 k-point) and 9 s (bands at 93 k-points) on 4 vCPUs (AMD EPYC).", "r²SCAN+rVV10 single point with band energies, 4 runs (5 atoms, 60 k-points): from 6 s (bands at 263 k-points) to 12 s (bands at 320 k-points) on 16 vCPUs (AMD EPYC), summing to 35 s.", "BoltzTraP2, band interpolation and Boltzmann transport (5 atoms, 3 bands, 604 irreducible k-points): 8 s on 4 vCPUs (Intel Xeon).", "Together these used 11 vCPU-minutes."]}}